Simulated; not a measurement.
{"material": "amorphous Ga₂O₃ on monolayer WSe₂", "family": "amorphous insulators on monolayer channels", "design": {"channel": "WSe2", "host": "Ga", "guest": null, "share": 0.5, "nitrogen": 0}, "what": "one periodic stack of amorphous Ga₂O₃ and monolayer WSe₂, with two interfaces", "formula": "Ga58W12H8O91Se24", "method": "A stack is periodic, with one perfect trigonal prismatic sheet of 12 formula units between the two faces of a film of the insulator. The film was melted and quenched alone by the learned potential PET-MAD, with every mass set to 25 u, and four hydrogens on each face, which extra anions balance (two H₂O in an oxide). Restraints kept it within 21 Å, the anions apart, and each hydrogen on an anion near its face. That potential, with D3's dispersion, laid the sheet on the film and set the stack's height. Then r²SCAN+rVV10 relaxed its atoms for up to about eight steps at Γ, and r²SCAN at one other k-point lined up the sheet and the film's middle by the potentials at their atoms. The insulator's edges are medians over 6 cells of the glass alone, which PET-MAD quenched and r²SCAN relaxed. They are from PBE0 with 1/ε∞ of exact exchange, in one snapshot of PET-MAD's zero-point and 300 K vibrations. The sheet is cut from the 2H crystal, as r²SCAN+rVV10 relaxes that. Its edges are the free sheet's in HSE06, each moved as spin–orbit coupling moves r²SCAN's. The code is our DFT code, but for the crystal, the spin–orbit shifts and the glass's ε∞, which are VASP's.", "check_against_measurements": {"summary": "This method failed its check, against 20 barriers for holes by photoemission on MoS₂ and WS₂ of one or more layers. A change of insulator was 1.31 eV off (root mean square), where 0.5 was allowed and predicting no change gives 1.28. The values were 1.0 eV off, and the worst, one each of TiO₂ and ZnO, 2.5 eV. Three changes of channel on silica were 0.95 eV off, against 0.57. Six conduction edges by internal photoemission were from 0.4 eV too low to 1.4 eV too high. These figures are from before hydrogen was tethered to the anions in the melt. The channel's gap, which the barrier for electrons subtracts, is unchecked, as are the density, the permittivity and the bonds.", "properties": {}}, "caveats": ["The barriers rest on the dipoles of the film's faces, which the potential and the assumed amount of hydrogen set, and the standard errors leave that out. The potential feels no long-range field, and nothing keeps a film unpolarised. So a stack's barriers are for the film's middle, between faces whose own can differ by 2 eV. An insulator that is grown on a sheet may meet it quite differently, and its screening of the sheet's gap isn't included.", "A stack has a gap if r²SCAN gives it over 0.3 eV at its one k-point. The others are averaged in, and the mean is unsound if they are the majority.", "By our own rule, a cell is partly crystallised if its cations' strongest Bragg peak is over half a perfect crystal's. Glassy ones have 0.15 to 0.4 of it, and some lie between.", "The hybrid's gaps of these glasses can miss those of real films by about 2 eV either way. Silica's is 9.9 eV against a measured 8.9 (Afanas'ev and Stesmans, 2000).", "The quick quench leaves defects in some films, such as molecules of water, or silicon with under four anions."], "this_stack": {"electron_barrier_ev": -0.502, "hole_barrier_ev": 3.425, "r2scan_gap_at_one_k_point_ev": 1.433}, "mean_of_all_stacks": {"electron_barrier_ev": -0.771, "hole_barrier_ev": 3.694, "percent_with_a_gap": 100.0}, "partly_crystallised": false, "strongest_bragg_peak_of_the_cations": 0.217, "closest_pair_across_without_hydrogen": {"atoms": "Se–O", "angstrom": 2.99}, "hydrogens_on_no_anion": 0, "oxygens_with_two_or_more_hydrogens": 0, "quench_ps": 15.3, "structure_from_learned_potential": {"lattice_angstrom": [[11.424, 0.0, 0.0], [-5.712, 9.894, 0.0], [0.0, 0.0, 24.743]], "sites_fractional": [["W", 0.1823, 0.6676, 0.0719], ["Se", 0.8507, 0.3357, 0.0048], ["Se", 0.8487, 0.3326, 0.1391], ["W", 0.3491, 0.0002, 0.0703], ["Se", 0.0153, 0.6666, 0.0048], ["Se", 0.0169, 0.6684, 0.1397], ["W", 0.1832, 0.1686, 0.0716], ["Se", 0.8491, 0.8331, 0.0064], ["Se", 0.8508, 0.836, 0.1397], ["W", 0.3482, 0.5, 0.0731], ["Se", 0.0158, 0.168, 0.0047], ["Se", 0.0166, 0.1673, 0.1396], ["W", 0.5152, 0.8348, 0.0722], ["Se", 0.1828, 0.5003, 0.0052], ["Se", 0.1819, 0.5012, 0.1398], ["W", 0.5163, 0.3361, 0.072], ["Se", 0.1827, 0.0011, 0.004], ["Se", 0.1847, 0.002, 0.1374], ["W", 0.6823, 0.6669, 0.0736], ["Se", 0.3501, 0.3361, 0.0047], ["Se", 0.3489, 0.3335, 0.1399], ["W", 0.8497, 0.0022, 0.0722], ["Se", 0.5148, 0.6658, 0.0065], ["Se", 0.515, 0.6686, 0.1401], ["W", 0.6837, 0.1679, 0.0711], ["Se", 0.3491, 0.8328, 0.0038], ["Se", 0.3483, 0.8352, 0.1385], ["W", 0.85, 0.5008, 0.0729], ["Se", 0.5174, 0.1699, 0.0039], ["Se", 0.5147, 0.1669, 0.1369], ["W", 0.0173, 0.8344, 0.072], ["Se", 0.6846, 0.5024, 0.0061], ["Se", 0.6826, 0.5003, 0.1404], ["W", 0.016, 0.3339, 0.0723], ["Se", 0.6826, 0.0004, 0.0045], ["Se", 0.6824, 0.0016, 0.139], ["Ga", 0.4064, 0.8644, 0.3857], ["O", 0.7753, 0.4612, 0.3553], ["O", 0.6118, 0.4336, 0.5933], ["O", 0.5017, 0.2893, 0.7897], ["Ga", 0.005, 0.2188, 0.3171], ["O", 0.7851, 0.9315, 0.8189], ["O", 0.8993, 0.6985, 0.4254], ["O", 0.5329, 0.5128, 0.6994], ["O", 0.6801, 0.7852, 0.8991], ["O", 0.8857, 0.0469, 0.5192], ["Ga", 0.1668, 0.5801, 0.7872], ["Ga", 0.5439, 0.6782, 0.7272], ["Ga", 0.823, 0.3849, 0.8057], ["O", 0.3817, 0.7724, 0.4498], ["O", 0.4668, 0.9484, 0.5323], ["Ga", 0.9612, 0.2672, 0.7536], ["O", 0.6303, 0.3231, 0.6811], ["O", 0.161, 0.2518, 0.4935], ["O", 0.7842, 0.2374, 0.7573], ["Ga", 0.4518, 0.68, 0.4897], ["O", 0.561, 0.4335, 0.2901], ["O", 0.6536, 0.9443, 0.5845], ["O", 0.8726, 0.8937, 0.6191], ["Ga", 0.3329, 0.6664, 0.6235], ["O", 0.6505, 0.7541, 0.2934], ["Ga", 0.0376, 0.0061, 0.4], ["O", 0.8404, 0.898, 0.3915], ["Ga", 0.594, 0.811, 0.83], ["O", 0.0417, 0.5991, 0.3617], ["O", 0.3658, 0.1876, 0.3213], ["Ga", 0.4699, 0.7081, 0.2823], ["O", 0.3467, 0.0331, 0.8683], ["O", 0.8649, 0.6947, 0.2973], ["O", 0.4018, 0.5086, 0.4755], ["O", 0.5457, 0.3512, 0.4216], ["O", 0.8682, 0.6132, 0.671], ["O", 0.6226, 0.6533, 0.5874], ["O", 0.3479, 0.6852, 0.5486], ["Ga", 0.0552, 0.6523, 0.6707], ["Ga", 0.2917, 0.7945, 0.5113], ["Ga", 0.518, 0.0984, 0.49], ["O", 0.078, 0.4091, 0.3057], ["O", 0.2133, 0.0937, 0.7965], ["Ga", 0.7506, 0.7417, 0.437], ["Ga", 0.8188, 0.3676, 0.5267], ["O", 0.1523, 0.4566, 0.4135], ["Ga", 0.5839, 0.4017, 0.7343], ["O", 0.0065, 0.4118, 0.8027], ["O", 0.6418, 0.2348, 0.5408], ["O", 0.6109, 0.4865, 0.8877], ["Ga", 0.7033, 0.1382, 0.3877], ["Ga", 0.685, 0.614, 0.3128], ["O", 0.0496, 0.1706, 0.384], ["Ga", 0.9543, 0.945, 0.5511], ["Ga", 0.6443, 0.3277, 0.3061], ["O", 0.5982, 0.0408, 0.6753], ["O", 0.8877, 0.7677, 0.5298], ["O", 0.5004, 0.8557, 0.2431], ["O", 0.3567, 0.8353, 0.6512], ["O", 0.1771, 0.2462, 0.2772], ["O", 0.3016, 0.5767, 0.746], ["Ga", 0.2451, 0.5175, 0.3422], ["O", 0.6132, 0.9659, 0.3502], ["O", 0.819, 0.4088, 0.2632], ["O", 0.9682, 0.3534, 0.544], ["O", 0.2499, 0.283, 0.705], ["Ga", 0.0177, 0.3811, 0.6226], ["O", 0.589, 0.1929, 0.3589], ["Ga", 0.7306, 0.5977, 0.5483], ["Ga", 0.4911, 0.4775, 0.4236], ["O", 0.1569, 0.0519, 0.6663], ["O", 0.8617, 0.7223, 0.8374], ["Ga", 0.6895, 0.5787, 0.8262], ["Ga", 0.9992, 0.7474, 0.7864], ["Ga", 0.325, 0.8618, 0.8387], ["O", 0.5111, 0.8981, 0.8643], ["O", 0.9752, 0.1116, 0.7458], ["O", 0.0626, 0.9595, 0.4702], ["Ga", 0.2444, 0.4368, 0.7008], ["O", 0.0689, 0.6537, 0.7469], ["Ga", 0.7583, 0.9198, 0.3282], ["O", 0.5837, 0.6481, 0.8], ["Ga", 0.926, 0.8047, 0.6671], ["O", 0.3193, 0.4968, 0.6328], ["Ga", 0.7075, 0.2168, 0.6897], ["Ga", 0.048, 0.5313, 0.4322], ["Ga", 0.1633, 0.9897, 0.8617], ["Ga", 0.2259, 0.1216, 0.4949], ["O", 0.1505, 0.9925, 0.2507], ["O", 0.3362, 0.4113, 0.3722], ["O", 0.8376, 0.3337, 0.6401], ["Ga", 0.0175, 0.2251, 0.5337], ["O", 0.4032, 0.171, 0.5103], ["O", 0.0582, 0.3722, 0.6975], ["Ga", 0.1427, 0.1113, 0.7335], ["O", 0.3681, 0.704, 0.3444], ["Ga", 0.2192, 0.9646, 0.6071], ["Ga", 0.6781, 0.818, 0.6252], ["O", 0.8495, 0.5235, 0.5628], ["O", 0.6305, 0.6182, 0.3843], ["O", 0.3865, 0.9613, 0.7698], ["Ga", 0.9261, 0.4285, 0.3273], ["O", 0.3631, 0.5216, 0.2796], ["Ga", 0.4838, 0.49, 0.6229], ["Ga", 0.74, 0.4781, 0.4263], ["Ga", 0.1937, 0.3101, 0.4227], ["O", 0.5082, 0.7357, 0.6602], ["Ga", 0.3623, 0.3546, 0.3011], ["O", 0.1322, 0.8256, 0.8362], ["Ga", 0.6954, 0.9704, 0.5101], ["Ga", 0.1987, 0.2086, 0.6283], ["Ga", 0.7664, 0.4544, 0.6317], ["O", 0.1409, 0.0623, 0.5664], ["Ga", 0.8454, 0.928, 0.7514], ["O", 0.642, 0.7991, 0.48], ["Ga", 0.485, 0.2465, 0.5763], ["O", 0.0997, 0.9068, 0.3597], ["O", 0.1917, 0.8677, 0.5397], ["Ga", 0.8594, 0.8683, 0.8717], ["O", 0.116, 0.6805, 0.4748], ["O", 0.8625, 0.2533, 0.3553], ["Ga", 0.9709, 0.7173, 0.3555], ["O", 0.4088, 0.0786, 0.6141], ["O", 0.5885, 0.1638, 0.2583], ["O", 0.2636, 0.6835, 0.8425], ["O", 0.0643, 0.2453, 0.6066], ["O", 0.1285, 0.5731, 0.6296], ["Ga", 0.5199, 0.9904, 0.2862], ["O", 0.7745, 0.3514, 0.8748], ["O", 0.6806, 0.0914, 0.4611], ["Ga", 0.2436, 0.0039, 0.3116], ["O", 0.9745, 0.8663, 0.7407], ["O", 0.6792, 0.5654, 0.4769], ["O", 0.7526, 0.4955, 0.7768], ["O", 0.7358, 0.8021, 0.7024], ["O", 0.262, 0.1668, 0.4209], ["Ga", 0.4604, 0.9001, 0.7167], ["O", 0.3563, 0.9318, 0.3224], ["Ga", 0.0336, 0.7824, 0.489], ["O", 0.0238, 0.9895, 0.8952], ["O", 0.881, 0.0566, 0.2881], ["Ga", 0.5031, 0.9761, 0.6067], ["O", 0.8607, 0.4255, 0.455], ["O", 0.088, 0.8141, 0.6437], ["O", 0.4148, 0.02, 0.426], ["O", 0.5363, 0.8274, 0.7607], ["Ga", 0.4252, 0.1789, 0.3936], ["Ga", 0.3892, 0.1152, 0.7981], ["O", 0.3676, 0.3083, 0.6001], ["H", 0.1591, 0.1569, 0.2652], ["H", 0.0575, 0.9216, 0.2548], ["H", 0.8402, 0.5014, 0.2565], ["H", 0.612, 0.1756, 0.2203], ["H", 0.5312, 0.9166, 0.9023], ["H", 0.5217, 0.4143, 0.8784], ["H", 0.6419, 0.6945, 0.9137], ["H", 0.708, 0.378, 0.8833]]}, "structure_after_r2scan": {"lattice_angstrom": [[11.424, 0.0, 0.0], [-5.712, 9.894, 0.0], [0.0, 0.0, 24.743]], "sites_fractional": [["W", 0.1736, 0.6007, 0.0708], ["Se", 0.8415, 0.2686, 0.0044], ["Se", 0.8402, 0.2676, 0.1403], ["W", 0.3392, 0.9322, 0.0698], ["Se", 0.0056, 0.5991, 0.0035], ["Se", 0.008, 0.6021, 0.1389], ["W", 0.1737, 0.1011, 0.0713], ["Se", 0.8399, 0.7677, 0.0043], ["Se", 0.8419, 0.7687, 0.139], ["W", 0.3398, 0.4342, 0.0721], ["Se", 0.0071, 0.1036, 0.0048], ["Se", 0.0077, 0.1009, 0.1397], ["W", 0.5071, 0.7689, 0.0714], ["Se", 0.1731, 0.433, 0.0042], ["Se", 0.1743, 0.4361, 0.1397], ["W", 0.5067, 0.2686, 0.0716], ["Se", 0.1732, 0.9346, 0.0028], ["Se", 0.1742, 0.9326, 0.1374], ["W", 0.6739, 0.6011, 0.072], ["Se", 0.3404, 0.2685, 0.004], ["Se", 0.3396, 0.2672, 0.1395], ["W", 0.8409, 0.9355, 0.0716], ["Se", 0.5068, 0.6008, 0.0048], ["Se", 0.5071, 0.6024, 0.1394], ["W", 0.6752, 0.1021, 0.0718], ["Se", 0.3402, 0.7661, 0.0026], ["Se", 0.339, 0.767, 0.1382], ["W", 0.8404, 0.4339, 0.0723], ["Se", 0.5086, 0.1025, 0.0037], ["Se", 0.5042, 0.0983, 0.1371], ["W", 0.0072, 0.7673, 0.0706], ["Se", 0.6747, 0.4343, 0.0049], ["Se", 0.6732, 0.4343, 0.1397], ["W", 0.0071, 0.2685, 0.0727], ["Se", 0.6743, 0.9369, 0.0045], ["Se", 0.6745, 0.9347, 0.1392], ["Ga", 0.4082, 0.8829, 0.3853], ["O", 0.7784, 0.4797, 0.3549], ["O", 0.6126, 0.4481, 0.593], ["O", 0.4998, 0.2983, 0.7884], ["Ga", 0.0081, 0.2377, 0.3176], ["O", 0.7878, 0.9398, 0.8207], ["O", 0.9006, 0.7161, 0.4253], ["O", 0.5326, 0.5249, 0.6992], ["O", 0.6808, 0.7899, 0.8993], ["O", 0.8856, 0.0614, 0.5201], ["Ga", 0.1693, 0.5935, 0.7862], ["Ga", 0.5452, 0.6905, 0.728], ["Ga", 0.8249, 0.3977, 0.8054], ["O", 0.3836, 0.7902, 0.4497], ["O", 0.4694, 0.9647, 0.5325], ["Ga", 0.9632, 0.2795, 0.754], ["O", 0.63, 0.335, 0.6805], ["O", 0.1613, 0.2671, 0.4938], ["O", 0.7862, 0.2504, 0.7569], ["Ga", 0.4519, 0.6957, 0.4892], ["O", 0.563, 0.4525, 0.2908], ["O", 0.6541, 0.9576, 0.585], ["O", 0.8746, 0.9095, 0.62], ["Ga", 0.3342, 0.6801, 0.6235], ["O", 0.6501, 0.7729, 0.294], ["Ga", 0.0348, 0.0209, 0.3993], ["O", 0.8396, 0.9153, 0.3919], ["Ga", 0.5968, 0.8211, 0.8317], ["O", 0.0435, 0.6173, 0.362], ["O", 0.3679, 0.2072, 0.3222], ["Ga", 0.4702, 0.7286, 0.282], ["O", 0.3505, 0.044, 0.8679], ["O", 0.8656, 0.7154, 0.2981], ["O", 0.404, 0.5242, 0.4758], ["O", 0.5502, 0.3689, 0.4223], ["O", 0.8686, 0.6263, 0.6709], ["O", 0.6264, 0.6692, 0.5885], ["O", 0.3491, 0.7009, 0.5486], ["Ga", 0.0562, 0.6663, 0.6701], ["Ga", 0.2931, 0.8108, 0.5112], ["Ga", 0.5198, 0.1147, 0.4902], ["O", 0.0812, 0.4278, 0.3067], ["O", 0.2137, 0.1013, 0.7965], ["Ga", 0.751, 0.7586, 0.4369], ["Ga", 0.8205, 0.384, 0.5264], ["O", 0.1558, 0.4747, 0.4143], ["Ga", 0.5832, 0.4131, 0.734], ["O", 0.0094, 0.4261, 0.8017], ["O", 0.6439, 0.2511, 0.5409], ["O", 0.6203, 0.4996, 0.8889], ["Ga", 0.706, 0.157, 0.3881], ["Ga", 0.6857, 0.6335, 0.3123], ["O", 0.0531, 0.1881, 0.3844], ["Ga", 0.9556, 0.9612, 0.5522], ["Ga", 0.6469, 0.3469, 0.3057], ["O", 0.5998, 0.0539, 0.6756], ["O", 0.8914, 0.7848, 0.5306], ["O", 0.5009, 0.8771, 0.2437], ["O", 0.3582, 0.8489, 0.6511], ["O", 0.1801, 0.266, 0.2783], ["O", 0.304, 0.5925, 0.7439], ["Ga", 0.2488, 0.5361, 0.3425], ["O", 0.6141, 0.9851, 0.3506], ["O", 0.8217, 0.4181, 0.2631], ["O", 0.9684, 0.3678, 0.5444], ["O", 0.2486, 0.2946, 0.7054], ["Ga", 0.0186, 0.3945, 0.6229], ["O", 0.5928, 0.2121, 0.359], ["Ga", 0.7339, 0.6144, 0.5486], ["Ga", 0.4935, 0.4935, 0.4237], ["O", 0.1608, 0.0652, 0.6666], ["O", 0.864, 0.7327, 0.8357], ["Ga", 0.6909, 0.589, 0.8264], ["Ga", 0.0033, 0.7614, 0.7862], ["Ga", 0.3293, 0.873, 0.8389], ["O", 0.5135, 0.9084, 0.8649], ["O", 0.976, 0.1232, 0.7466], ["O", 0.0655, 0.9765, 0.4692], ["Ga", 0.246, 0.4495, 0.7004], ["O", 0.072, 0.6681, 0.7459], ["Ga", 0.7577, 0.9383, 0.3281], ["O", 0.5842, 0.6577, 0.8002], ["Ga", 0.926, 0.8173, 0.6673], ["O", 0.3214, 0.5111, 0.6324], ["Ga", 0.7087, 0.2304, 0.6897], ["Ga", 0.0504, 0.5486, 0.4318], ["Ga", 0.1666, 0.9984, 0.8626], ["Ga", 0.2277, 0.1377, 0.4947], ["O", 0.1567, 0.0211, 0.2495], ["O", 0.3394, 0.4302, 0.3724], ["O", 0.8391, 0.348, 0.6404], ["Ga", 0.0178, 0.2401, 0.5335], ["O", 0.4036, 0.1847, 0.5114], ["O", 0.0594, 0.3834, 0.6973], ["Ga", 0.1435, 0.1221, 0.7341], ["O", 0.3692, 0.723, 0.3448], ["Ga", 0.2206, 0.9793, 0.6075], ["Ga", 0.68, 0.8334, 0.6264], ["O", 0.8508, 0.5387, 0.5632], ["O", 0.6325, 0.6346, 0.3845], ["O", 0.3889, 0.971, 0.7695], ["Ga", 0.9285, 0.4467, 0.3272], ["O", 0.3655, 0.5418, 0.2802], ["Ga", 0.4857, 0.5041, 0.6228], ["Ga", 0.7438, 0.4977, 0.4259], ["Ga", 0.1977, 0.3274, 0.4231], ["O", 0.5094, 0.7499, 0.661], ["Ga", 0.3651, 0.3739, 0.301], ["O", 0.1361, 0.8353, 0.836], ["Ga", 0.6953, 0.9858, 0.5105], ["Ga", 0.1989, 0.2216, 0.6286], ["Ga", 0.7664, 0.4674, 0.6319], ["O", 0.1419, 0.0775, 0.5666], ["Ga", 0.8468, 0.9388, 0.753], ["O", 0.6426, 0.815, 0.4802], ["Ga", 0.4865, 0.2611, 0.5769], ["O", 0.1006, 0.9257, 0.3589], ["O", 0.1946, 0.8854, 0.5396], ["Ga", 0.8608, 0.8741, 0.8738], ["O", 0.1178, 0.6979, 0.4745], ["O", 0.8662, 0.2731, 0.3568], ["Ga", 0.9727, 0.7356, 0.3551], ["O", 0.4103, 0.0932, 0.6147], ["O", 0.584, 0.1851, 0.2576], ["O", 0.2685, 0.6948, 0.8412], ["O", 0.065, 0.2587, 0.6064], ["O", 0.1299, 0.5861, 0.6298], ["Ga", 0.5209, 0.0128, 0.2861], ["O", 0.7823, 0.3675, 0.8749], ["O", 0.6828, 0.1081, 0.4616], ["Ga", 0.2448, 0.0244, 0.3107], ["O", 0.9774, 0.8803, 0.7405], ["O", 0.6822, 0.5834, 0.4774], ["O", 0.7512, 0.5046, 0.7761], ["O", 0.7372, 0.8147, 0.703], ["O", 0.2696, 0.1898, 0.4221], ["Ga", 0.4638, 0.9105, 0.7168], ["O", 0.3571, 0.952, 0.3227], ["Ga", 0.0359, 0.8, 0.4886], ["O", 0.0264, 0.9951, 0.8959], ["O", 0.8825, 0.0758, 0.2893], ["Ga", 0.5039, 0.9904, 0.6071], ["O", 0.8633, 0.4438, 0.4552], ["O", 0.0872, 0.8268, 0.6424], ["O", 0.4181, 0.0383, 0.4262], ["O", 0.5419, 0.841, 0.7615], ["Ga", 0.429, 0.1975, 0.3934], ["Ga", 0.3901, 0.1244, 0.7977], ["O", 0.3685, 0.3217, 0.601], ["H", 0.1626, 0.1783, 0.2639], ["H", 0.0632, 0.9494, 0.2513], ["H", 0.8441, 0.5063, 0.249], ["H", 0.6266, 0.1997, 0.2225], ["H", 0.5374, 0.935, 0.9022], ["H", 0.529, 0.4275, 0.8826], ["H", 0.6403, 0.7017, 0.9166], ["H", 0.7182, 0.3958, 0.8854]]}, "definitions": "The barrier for holes is the channel's valence edge less the insulator's, and that for electrons is the insulator's conduction edge less the channel's. By our own rule, the glass's valence edge passes over one filled level for every 20 anions, which in oxides usually puts it 0.2 to 0.7 eV under the highest, and with nitrogen can put it further. Its conduction edge passes over up to as many empty levels that are spread over fewer than ten atoms.", "run_times": ["r²SCAN and HSE06 on the channel in our DFT code, 2 runs (3 to 12 atoms): 24 to 45 s each on 16 vCPUs (AMD EPYC, Intel Xeon).", "melt, quench and vibrations of the glass with PET-MAD, 6 runs (125 atoms): 2,142 to 2,286 s each on 4 vCPUs (AMD EPYC).", "r²SCAN relaxation of the glass in our DFT code, 6 runs (125 atoms): 135 to 645 s each on 16 vCPUs (AMD EPYC, Intel Xeon).", "levels of the glass in our DFT code, once with HSE06 and twice with dielectric-dependent PBE0, 6 runs (125 atoms): 434 to 827 s each on 16 vCPUs (AMD EPYC).", "melt and quench of the film with PET-MAD, 16 runs (157 atoms): 2,646 to 3,785 s each on 4 vCPUs (AMD EPYC).", "relaxation of the sheet on the film with PET-MAD and D3, 16 runs (193 atoms): 417 to 870 s each on 4 vCPUs (AMD EPYC).", "r²SCAN+rVV10 relaxation of the stack in our DFT code, 15 runs (193 atoms): 83 to 254 s each on 16 vCPUs (AMD EPYC, Intel Xeon).", "r²SCAN+rVV10 relaxation of the stack in our DFT code, with no result as it stopped with an error, 2 runs: 199 to 214 s each on 16 vCPUs (AMD EPYC)."]}